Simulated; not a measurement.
{"material": "amorphous Al₇₆Ti₂₄ oxide", "family": "silicate glasses and oxynitrides", "design": {"base": "Al", "second": "Ti", "second_percent": 24, "third": null, "third_percent": 0, "fourth": null, "fourth_percent": 0, "nitrogen": 0}, "nominal_atomic_percent": {"Al": 29.01, "O": 61.83, "Ti": 9.16}, "method": "One cell of this glass, which learned potentials quenched from the melt and DFT then relaxed. One cell's values scatter about the glass's. Springs kept the hot anions from pairing. So fast a quench leaves more disorder than a real glass has, and the composition may really crystallise or unmix. VASP then calculated the cells in r²SCAN+rVV10 at one k-point, without spin. A learned potential proposes how the ions follow a strain or a field, and directions in which it slides are pinned. That can leave one cell's modulus a fifth too high. The moduli are Voigt's averages, an upper bound. Neighbours are counted within 1.32 times the cation's usual distance to its three nearest anions, and their means are over the cations. The mean bond length averages each kind of bond's median. The formation energy is from the elements' crystals and molecules, with no correction. The electrons' responses are plain r²SCAN's. The spectrum is of independent electrons on a finer mesh, with the empty bands raised by HSE06's shift. Tauc's line is fitted where α is 30,000 to 200,000 per cm, and no gap is given where it ends well below the cells' lowest transitions. The index is at 633 nm, from ε∞ in a finite field, with that spectrum's dispersion.", "check_against_measurements": {"summary": "Against measurements on dense films and bulk glasses of oxides and oxynitrides, this method's mean error, and its root-mean-square error in a change, were: density 1% low and 5% (45 cases); Young's modulus 18% low and 21% (29 cases); index 1% high and 3% (34 cases); dielectric constant κ 3% low and 37% (76 cases); Tauc gap 13% low and 23% (31 cases, and 1 with no value). Over amorphous materials of all sorts, they were 1% high and 2% for 50 bond lengths, and 1% high and 13% for 53 coordination numbers. No formation energy or thermal conductivity was compared.", "properties": {"density": {"bar": "met", "least_change_taken_as_resolved": "12%"}, "Young's modulus": {"bar": "missed, with an error in a change of 21% (23% among films), against a bar of 11% and 64% for predicting no change", "least_change_taken_as_resolved": "26%"}, "refractive index": {"bar": "missed, with an error in a change of 4.1% among films, against a bar of 3.5% and 19% for predicting no change", "least_change_taken_as_resolved": "7%"}, "dielectric constant κ": {"bar": "missed, with an error in a change of 37% (45% among films), against a bar of 15% and 90% for predicting no change", "least_change_taken_as_resolved": "45%"}, "Tauc gap": {"bar": "missed, with an error in a change of 23%, against a bar of 9% and 39% for predicting no change", "least_change_taken_as_resolved": "26%"}, "mean bond length": {"bar": "missed, with an error in a change of 2.7% among films, against a bar of 2% and 22% for predicting no change", "least_change_taken_as_resolved": "4%"}, "mean coordination number": {"bar": "missed, with an error in a change of 13% (15% among films), against a bar of 10% and 69% for predicting no change", "least_change_taken_as_resolved": "17%"}}}, "atoms_in_the_cell": {"Al": 28, "O": 60, "Ti": 9}, "density_g_per_cm3": 3.479, "youngs_modulus_gpa": 164.984, "mean_coordination": 5.027, "mean_bond_length_angstrom": 1.856, "formation_energy_ev_per_atom": -3.261, "static_dielectric_constant": 13.301, "refractive_index": 1.883, "tauc_gap_ev": 4.371, "bulk_modulus_gpa": 109.669, "shear_modulus_gpa": 66.032, "electronic_dielectric_constant": 3.438, "hse06_gap_between_levels_at_gamma_ev": 4.224, "failures": [], "structure_from_the_learned_potential": {"cubic_cell_side_angstrom": 10.086, "positions_angstrom": {"Al": [[0.181, 6.23, 2.197], [2.514, 2.843, 8.428], [9.824, 2.456, 6.962], [9.302, 0.027, 5.394], [0.453, 0.272, 8.576], [3.517, 0.116, 0.117], [6.541, 3.557, 7.652], [4.005, 7.425, 1.613], [8.613, 1.403, 2.555], [9.664, 7.27, 9.76], [7.577, 0.902, 7.822], [2.31, 9.746, 6.184], [3.885, 2.416, 5.793], [6.621, 3.813, 2.281], [6.035, 4.791, 5.172], [1.376, 4.294, 6.041], [1.322, 1.714, 4.159], [7.033, 2.138, 5.089], [5.164, 2.557, 9.64], [1.028, 4.93, 9.994], [7.558, 5.786, 9.869], [5.408, 7.396, 5.053], [5.701, 9.782, 2.693], [8.678, 2.936, 10.063], [7.048, 6.909, 2.263], [4.22, 5.448, 9.318], [8.685, 5.228, 7.33], [5.314, 9.86, 5.839]], "O": [[1.002, 0.228, 5.148], [6.736, 0.646, 6.194], [2.862, 8.139, 5.746], [5.603, 8.271, 6.626], [6.962, 5.052, 6.722], [8.544, 6.579, 8.483], [1.142, 1.804, 7.974], [9.607, 0.345, 1.513], [2.77, 2.974, 1.798], [8.76, 8.512, 5.268], [7.258, 0.146, 1.917], [3.771, 6.854, 8.288], [9.455, 5.598, 0.504], [0.601, 2.793, 5.43], [2.23, 4.751, 4.305], [8.678, 6.442, 2.829], [1.489, 5.181, 1.68], [3.094, 2.116, 4.246], [2.928, 8.647, 0.968], [2.568, 4.398, 9.266], [0.368, 3.184, 0.174], [1.768, 0.487, 2.674], [2.837, 3.396, 6.768], [5.514, 3.092, 5.957], [8.456, 1.173, 4.309], [1.142, 6.615, 9.079], [1.649, 9.192, 7.73], [5.628, 8.033, 1.991], [3.817, 0.65, 6.269], [0.088, 4.154, 7.544], [6.805, 6.674, 4.212], [3.976, 5.793, 0.965], [9.765, 9.027, 9.467], [4.749, 4.039, 3.122], [5.519, 2.799, 1.228], [5.231, 9.021, 4.284], [4.556, 9.279, 9.131], [7.074, 3.74, 4.064], [3.349, 6.778, 3.133], [4.415, 0.522, 1.683], [6.806, 5.358, 1.432], [0.228, 2.405, 2.874], [8.015, 2.673, 6.73], [8.041, 2.832, 1.63], [1.66, 0.549, 0.079], [7.934, 7.743, 0.708], [0.448, 7.726, 1.361], [1.749, 5.999, 6.451], [5.101, 4.061, 8.712], [7.8, 4.13, 9.054], [0.723, 6.942, 3.911], [9.309, 5.61, 5.715], [4.617, 5.881, 5.312], [5.715, 1.4, 3.758], [3.638, 1.763, 9.333], [6.308, 1.939, 8.509], [7.147, 9.419, 8.777], [8.716, 1.32, 9.319], [5.951, 6.515, 9.327], [9.3, 0.552, 7.082]], "Ti": [[2.168, 7.286, 7.715], [4.352, 2.149, 2.704], [8.139, 9.565, 0.328], [5.702, 8.138, 8.487], [2.346, 6.652, 4.712], [8.846, 6.876, 4.623], [1.166, 9.366, 1.439], [1.244, 2.078, 1.414], [3.124, 4.864, 2.606]]}}, "structure_relaxed_by_dft": {"cubic_cell_side_angstrom": 10.08, "positions_angstrom": {"Al": [[0.188, 6.234, 2.199], [2.51, 2.845, 8.417], [9.818, 2.465, 6.968], [9.291, 0.026, 5.401], [0.464, 0.264, 8.566], [3.522, 0.11, 0.108], [6.53, 3.559, 7.642], [4.011, 7.419, 1.608], [8.621, 1.408, 2.564], [9.654, 7.273, 9.746], [7.573, 0.901, 7.818], [2.316, 9.743, 6.179], [3.886, 2.423, 5.787], [6.609, 3.814, 2.284], [6.037, 4.792, 5.164], [1.364, 4.303, 6.026], [1.325, 1.716, 4.162], [7.028, 2.137, 5.092], [5.157, 2.55, 9.632], [1.008, 4.925, 9.971], [7.55, 5.785, 9.866], [5.409, 7.389, 5.06], [5.697, 9.78, 2.699], [8.652, 2.935, 10.061], [7.047, 6.907, 2.267], [4.206, 5.439, 9.309], [8.681, 5.23, 7.322], [5.312, 9.851, 5.848]], "O": [[0.998, 0.231, 5.155], [6.736, 0.642, 6.196], [2.868, 8.142, 5.735], [5.604, 8.259, 6.631], [6.964, 5.053, 6.712], [8.527, 6.585, 8.47], [1.132, 1.811, 7.985], [9.61, 0.344, 1.513], [2.769, 2.96, 1.792], [8.758, 8.5, 5.263], [7.261, 0.147, 1.925], [3.757, 6.839, 8.279], [9.44, 5.605, 0.494], [0.593, 2.796, 5.429], [2.22, 4.756, 4.29], [8.677, 6.438, 2.827], [1.481, 5.175, 1.666], [3.087, 2.134, 4.242], [2.931, 8.643, 0.967], [2.56, 4.392, 9.265], [0.347, 3.183, 0.181], [1.768, 0.484, 2.689], [2.828, 3.396, 6.758], [5.518, 3.091, 5.96], [8.449, 1.17, 4.315], [1.132, 6.61, 9.062], [1.663, 9.194, 7.73], [5.627, 8.032, 1.994], [3.816, 0.654, 6.261], [0.091, 4.161, 7.556], [6.8, 6.663, 4.211], [3.97, 5.788, 0.963], [9.753, 9.025, 9.45], [4.75, 4.033, 3.119], [5.512, 2.798, 1.223], [5.233, 9.014, 4.289], [4.558, 9.265, 9.119], [7.073, 3.734, 4.063], [3.344, 6.776, 3.121], [4.415, 0.522, 1.677], [6.804, 5.359, 1.432], [0.231, 2.389, 2.871], [8.013, 2.668, 6.738], [8.028, 2.823, 1.635], [1.658, 0.54, 0.089], [7.919, 7.749, 0.703], [0.439, 7.726, 1.351], [1.764, 5.997, 6.445], [5.087, 4.052, 8.7], [7.786, 4.13, 9.048], [0.728, 6.94, 3.905], [9.339, 5.587, 5.706], [4.61, 5.876, 5.304], [5.708, 1.4, 3.758], [3.628, 1.759, 9.323], [6.305, 1.936, 8.508], [7.154, 9.414, 8.769], [8.701, 1.313, 9.325], [5.935, 6.502, 9.324], [9.297, 0.548, 7.088]], "Ti": [[2.165, 7.285, 7.709], [4.347, 2.146, 2.701], [8.147, 9.581, 0.337], [5.734, 8.13, 8.493], [2.356, 6.648, 4.714], [8.855, 6.859, 4.618], [1.186, 9.354, 1.457], [1.239, 2.078, 1.396], [3.117, 4.864, 2.588]]}}, "run_times": ["melt and quench on the learned potential PET-MAD-S 1.6 (with VASP's single points, to correct its pressure), 6 runs (97 to 102 atoms): 4,474 to 6,767 s each on 4 vCPUs (AMD EPYC).", "r²SCAN+rVV10 relaxation in VASP, 6 runs (97 to 102 atoms): 310 to 1,076 s each on 16 vCPUs (AMD EPYC).", "r²SCAN response to a field in VASP, 4 runs (97 to 102 atoms): 713 to 1,248 s each on 16 vCPUs (AMD EPYC).", "r²SCAN+rVV10 force constants in VASP, 4 runs (97 to 102 atoms): 474 to 1,117 s each on 16 vCPUs (AMD EPYC, Intel Xeon).", "r²SCAN+rVV10 elastic constants in VASP, 6 runs (97 to 102 atoms): 678 to 1,417 s each on 16 vCPUs (AMD EPYC).", "HSE06 levels in VASP, 4 runs (97 to 102 atoms): 96 to 188 s each on 16 vCPUs (AMD EPYC, Intel Xeon).", "r²SCAN optical spectrum in VASP, 4 runs (97 to 102 atoms): 325 to 619 s each on 16 vCPUs (AMD EPYC)."]}